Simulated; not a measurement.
{"formula": "C4H10O6Zn", "space_group": "C2/c", "property": "refractive index and optical absorption", "method": {"name": "r²SCAN+rVV10 by independent particles, moved to HSE06's gap, without excitons, local fields, phonons or spin–orbit coupling", "program": "dft", "known_error": "In our tests on three crystals of molecules or rare-gas atoms the refractive index was 6 to 9% too high, partly because their relaxed cells are denser than the measured ones."}, "notes": ["Local fields, which are strong in a molecule or a molecular ion, would lower the index most along its bonds, and can halve the birefringence, though they hardly changed a carbonate's.", "The onsets rest on HSE06's gap, which is too narrow in such crystals, and leave out excitons, which lower a real edge and so take back much of that error, or reverse it. In our two tests, that gap lay 0.3 and 0.4 eV above the measured edge of absorption.", "The remaining notes are on the crystal's structure and ground state.", "In a crystal of molecules, the gap in r²SCAN+rVV10 was typically 35 to 45% narrower than by G₀W₀ in our tests."], "values": {"refractive_index_at_long_wavelengths": 1.53, "electronic_permittivity": 2.34, "refractive_index_at_589_nm": 1.54, "refractive_index_at_589_nm_by_polarisation": {"nearly perpendicular to the bc plane": 1.49, "along b": 1.54, "at 4° from c": 1.59}, "birefringence_at_long_wavelengths": 0.103, "birefringence_at_589_nm": 0.108, "abbe_number": 66, "onset_of_direct_absorption_at_1_per_μm_eV": 7.17, "onset_above_band_gap_eV": 0.2, "onset_of_direct_absorption_at_10_per_μm_eV": 7.96, "direct_absorption_at_589_nm_per_μm": 0, "efficiency_of_an_ideal_solar_cell_0.5_μm_thick_by_direct_absorption_percent": 0.0}, "structure": {"cell": {"a": 13.796, "b": 5.242, "c": 10.86, "beta": 102.13}, "sites": [["Zn", "4e", 0, 0.1368, 0.25], ["H", "8f", 0.0794, 0.1445, 0.9415], ["H", "8f", 0.101, 0.2766, 0.8186], ["H", "8f", 0.1624, 0.2128, 0.6193], ["H", "8f", 0.1471, 0.4088, 0.4824], ["H", "8f", 0.2475, 0.4601, 0.6116], ["C", "8f", 0.1099, 0.4121, 0.1444], ["C", "8f", 0.1692, 0.4059, 0.5846], ["O", "8f", 0.0638, 0.2257, 0.0845], ["O", "8f", 0.0927, 0.1081, 0.8569], ["O", "8f", 0.1055, 0.4403, 0.2594]], "relaxed_in": "r²SCAN+rVV10", "starting_structure": "a measured one from the Crystallography Open Database"}, "ground_state": {"method": "r²SCAN+rVV10", "program": "dft", "energy_above_hull_meV_per_atom": 71, "magnetic_order": "none"}, "notes_on_the_results": {"notes": ["Every transition is moved up by 1.45 eV, which makes the least direct gap 6.98 eV, as in HSE06. That is also its band gap, to within 0.02 eV.", "The transition across r²SCAN+rVV10's least direct gap, at Γ, is forbidden or nearly so: its Kane energy 2|p|²/m is under 0.01 eV. The first transition at that point whose mean Kane energy is 1 eV or more lies 0.73 eV higher.", "Some polarisation reaches 1 per μm at 7.15 eV, and at 7.27 eV all of them do, a spread of 0.11 eV. The first polarisation lies at 12° from c and the last along b, 90° apart.", "Up to 14 eV, the mean ε₂, smoothed by 0.1 eV, has peaks of 3.2 at 8.3 eV and 2.5 at 10.2 eV.", "The remaining notes are on the crystal's structure and ground state.", "Its volume ends 7% smaller than in the measured structure from which it began. The calculation leaves out thermal and zero-point expansion."]}, "run_times": {"this_property": ["HSE06 single point with band energies (42 atoms, 16 k-points, bands at 4 k-points): 33 s on 16 vCPUs (Intel Xeon).", "r²SCAN+rVV10 single point with independent-particle optics (42 atoms, 48 k-points, 177 bands, k·p interpolation between the k-points): 51 s on 16 vCPUs (Intel Xeon).", "r²SCAN+rVV10 single point with independent-particle optics (42 atoms, 48 k-points, 1 k-point for the optics, 71 empty bands): 26 s on 16 vCPUs (Intel Xeon).", "Together these used 29 vCPU-minutes."]}}